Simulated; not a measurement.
{"formula": "Ca2NiRuSn4", "space_group": "Amm2", "property": "Mössbauer parameters", "of": {"nucleus": "99Ru"}, "method": {"name": "r²SCAN", "program": "dft", "known_error": "In our tests its isomer shifts missed 11 measured ones by 0.06 mm/s on average, of a range of 1.9."}, "notes": ["The parameters are for atoms at rest. Velocities are for the γ ray of 89.4 keV. The coupling is eQVzz, for the excited level's tabulated quadrupole moment Q of +231 mb (Stone, IAEA, INDC(NDS)-0833, 2021).", "The isomer shift is against Ru metal, from the density at the nucleus by a straight line that is fitted to the measured shifts of 11 sites. Four of those are complex ions, which we calculated in salts of our own choice. We haven't compared this nucleus's calculated couplings with measured ones.", "Spin–orbit coupling is left out, which can move the gradients at and beside Sn. In our tests it moved some heavy elements' by next to nothing, and Bi's in Bi₂Se₃ by over half.", "Where the asymmetry is near 1, the signs and Vzz's axis say little."], "values": {"sites": {"Ru": {"isomer_shift_mm_per_s": -0.52, "quadrupole_coupling_mm_per_s": -0.3, "Vzz_1e21_V_per_m2": -3.92, "asymmetry": 0.89, "Vzz_axis": "along b"}}}, "structure": {"cell": {"a": 7.398, "b": 4.285, "c": 11.003}, "sites": [["Ca", "2a", 0, 0, 0], ["Ca", "2b", 0.5, 0, 0.1276], ["Ni", "2a", 0, 0, 0.2758], ["Ru", "2b", 0.5, 0, 0.8522], ["Sn", "4c", 0.1976, 0, 0.7091], ["Sn", "4c", 0.2934, 0, 0.4154]], "relaxed_in": "r²SCAN", "starting_structure": "a calculated one from the Open Quantum Materials Database"}, "ground_state": {"method": "r²SCAN", "program": "dft", "energy_above_hull_meV_per_atom": 5, "magnetic_order": "none"}, "notes_on_the_results": {"notes": ["By Löwdin's projections, Ru's d orbitals hold 7.69 electrons, and dxy + dx²−y² − (dxz + dyz)/2 − dz² is −0.09, with z along the axis of Vzz. These counts move charge from anions to cations, so they compare only between sites with like neighbours, and to about 0.03 electron. A positive imbalance makes Vzz more positive, but uneven p orbitals, which aren't counted, often outweigh it."]}, "run_times": {"this_property": ["r²SCAN single point with electric field gradients, 2 runs (8 atoms): 32 s (1,080 k-points) and 36 s (2,240 k-points) on 16 vCPUs (AMD EPYC).", "r²SCAN single point (8 atoms, 540 k-points): 66 s on 4 vCPUs (AMD EPYC).", "Together these used 23 vCPU-minutes."]}}